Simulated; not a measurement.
{"formula": "K2MgTe2", "space_group": "Ibam", "property": "orbital make-up of the electronic states", "method": {"name": "r²SCAN+rVV10, with Löwdin's projections of the states", "program": "our DFT code", "known_error": "In our tests on 61 crystals, our DFT code and VASP agreed within 0.05 eV on a centre and 1 point on a share nine times in ten, but another choice of orbitals often changes a share by 10 to 60% of itself, and typically moves a centre by 0.1 eV, or by 0.3 for an early metal's d and 0.7 for a metal's p."}, "notes": ["Our DFT code projects the states on free atoms' orbitals, made orthogonal by Löwdin's method, and our own script averages over energy, so counts and shares are approximate.", "A shell's centre is the mean energy of the middle 80% of its filled states, over all its element's atoms, and its marks are the means around their 10% and 90% points. Its count includes its share of the bonds, so a formally empty shell has one too.", "Energies are from the valence-band top, and states are counted down to −17 eV. A shell may have gaps between its marks, so its centre is a mean and needn't be a level. Weight in a distant band can pull a mark far out, and the centre too.", "The shares of the highest filled and the lowest empty state are means over any states that are degenerate with them. Those within 0.3 eV can differ, since a flatter band nearby can outweigh that state.", "These states are calculated without spin–orbit coupling, which would split Te 5p.", "The remaining notes are on the crystal's structure and ground state.", "The gap in r²SCAN+rVV10 is typically 20 to 30% too narrow, by our tests."], "caution": "Some of these results are doubtful; see the notes after them.", "structure": {"cell": {"a": 7.507, "b": 14.108, "c": 6.974}, "sites": [["K", "8j", 0.1703, 0.3563, 0], ["Mg", "4a", 0, 0, 0.25], ["Te", "8j", 0.2052, 0.1099, 0]], "relaxed_in": "r²SCAN+rVV10", "starting_structure": "a calculated one, made by putting other elements into a structure from the Materials Project or the Crystallography Open Database and relaxing it with the learned potential PET-OMat"}, "values": {"filled_shells": {"K 3p": {"electrons_per_atom": 6.0, "centre_eV": -13.58, "lower_mark_eV": -13.6, "upper_mark_eV": -13.5}, "Te 5s": {"electrons_per_atom": 1.8, "centre_eV": -9.55, "lower_mark_eV": -9.9, "upper_mark_eV": -9.1}, "Te 5p": {"electrons_per_atom": 5.3, "centre_eV": -1.02, "lower_mark_eV": -2.4, "upper_mark_eV": -0.2}}, "shares_within_0.3_eV_of_the_valence_band_top_percent": {"Te 5p": 97, "the rest": 3}, "shares_within_0.3_eV_of_the_conduction_band_bottom_percent": {"Te 5s": 27, "Te 5p": 5, "the rest": 68}, "shares_of_the_highest_filled_state_percent": {"Te 5p": 98, "the rest": 2}, "shares_of_the_lowest_empty_state_percent": {"Te 5s": 29, "Te 5p": 1, "the rest": 70}}, "ground_state": {"method": "r²SCAN+rVV10", "program": "our DFT code", "energy_above_hull_meV_per_atom": 0, "magnetic_order": "none"}, "notes_on_the_results": {"notes": ["The highest energy at which K 3p holds most of the states is −13.50 eV, and the next band begins 3.45 eV above that.", "The rest of the states lies in shells that aren't named, such as most elements' outer s, or in no orbital, as between the atoms. At the conduction-band bottom it is so large that the named shells are a poor description. Most metals' empty p shells aren't projected on, so their neighbours' counts and shares take in part of that weight."]}, "run_times": {"this_property": ["Our DFT code, r²SCAN+rVV10 single point with density of states (10 atoms, 4×4×4 k-mesh, 9×9×9 k-mesh for the density of states): 60 s on 16 vCPUs (Intel Xeon)."]}}